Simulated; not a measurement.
{"formula": "YMo6S8", "space_group": "R-3", "property": "phonon spectrum", "method": {"name": "harmonic phonons by finite displacements in r²SCAN", "program": "The DFT code for the forces and phonopy 4.13 for the interpolation, with our own scripts for the force constants and sums", "known_error": "In our tests on crystals that r²SCAN makes metals without moments, the entropy at 298 K was typically 2% from the measured one and at worst 13% too low (13 crystals), the highest optical frequency at Γ, without any longitudinal shift, typically 4% and at worst 14% (14), and the zone's boundary wasn't tested."}, "notes": ["The force constants are from frozen waves at 4 distinct wavevectors, on a superlattice that is at least 12 Å across. The softest waves were calculated again with more k-points.", "The electrons are smeared by 0.15 eV, which weakens any anomaly that comes from the Fermi surface.", "The sums over the modes are given whether or not the crystal survives to each temperature, and leave out anharmonicity, thermal expansion and the electrons' part.", "The k-points can move a metal's low modes far: in our tests a denser mesh raised one by half in one metal, and made a large imaginary one real in another.", "An instability that the Fermi surface causes between the calculated wavevectors could be missed, as could a weak one to a uniform strain.", "The Debye temperature is that of a Debye spectrum with the same mean frequency, and can lie far from the usual one, which rests on the sound waves.", "The dispersion's lines are in the reciprocal axes of the conventional cell, and run from Γ up to the wave that doubles the primitive cell. A point with * is interpolated, which is least sure for the lowest branches, and can make a real mode imaginary.", "Wavevectors q are in the reciprocal axes of the conventional cell."], "structure": {"cell": {"a": 9.141, "c": 11.316}, "sites": [["Y", "3a", 0, 0, 0], ["Mo", "18f", 0.0177, 0.1753, 0.4023], ["S", "6c", 0, 0, 0.2382], ["S", "18f", 0.0013, 0.622, 0.7488]], "relaxed_in": "r²SCAN", "starting_structure": "a calculated one from the Materials Project"}, "values": {"has_imaginary_modes": false, "highest_frequency_cm-1": 436, "optical_frequencies_at_gamma_cm-1": [29, 29, 123, 123, 139, 160, 172, 172, 197, 197, 202, 218, 234, 234, 238, 238, 254, 261, 261, 262, 262, 263, 275, 277, 285, 285, 288, 288, 290, 301, 305, 305, 312, 312, 343, 358, 358, 364, 364, 368, 424, 436], "frequencies_at_zone_boundary_cm-1": {"q = (1/2, 0, 1/2)": [25, 39, 50, 63, 99, 109, 111, 134, 141, 164, 174, 177, 200, 211, 214, 230, 231, 238, 243, 254, 256, 260, 260, 266, 267, 273, 277, 281, 287, 288, 290, 290, 297, 302, 306, 310, 319, 349, 352, 359, 360, 366, 368, 425, 434], "q = (0, 0, 3/2)": [30, 30, 99, 99, 117, 125, 125, 136, 136, 138, 141, 172, 172, 207, 211, 211, 234, 240, 240, 252, 258, 259, 259, 268, 268, 277, 280, 282, 283, 283, 297, 297, 301, 306, 306, 321, 321, 354, 354, 355, 362, 363, 363, 422, 428], "q = (0, 1/2, 1)": [31, 36, 70, 94, 107, 110, 113, 117, 158, 160, 170, 173, 190, 209, 211, 220, 229, 240, 245, 247, 256, 258, 266, 269, 271, 272, 277, 283, 286, 288, 290, 295, 299, 303, 308, 313, 320, 351, 353, 355, 362, 365, 368, 421, 435]}, "dispersion_cm-1": {"(ζ, 0, 0)": {"ζ = 0": [0, 0, 0, 29, 29, 123, 123, 139, 160, 172, 172, 197, 197, 202, 218, 234, 234, 238, 238, 254, 261, 261, 262, 262, 263, 275, 277, 285, 285, 289, 289, 290, 301, 305, 305, 312, 312, 343, 358, 358, 364, 364, 368, 424, 436], "ζ = 3/4*": [27, 33, 80, 87, 92, 108, 119, 126, 151, 157, 162, 182, 188, 206, 214, 222, 230, 236, 246, 250, 255, 256, 258, 269, 271, 275, 279, 283, 284, 287, 290, 294, 299, 304, 308, 315, 318, 351, 352, 356, 362, 365, 367, 421, 434], "ζ = 3/2": [31, 36, 70, 94, 107, 110, 113, 117, 158, 160, 170, 173, 190, 209, 211, 220, 229, 240, 245, 247, 256, 258, 266, 269, 271, 272, 277, 283, 286, 288, 290, 295, 299, 303, 308, 313, 320, 351, 353, 355, 362, 365, 368, 421, 435]}, "(ζ, ζ, 0)": {"ζ = 0": [0, 0, 0, 29, 29, 123, 123, 139, 160, 172, 172, 197, 197, 202, 218, 234, 234, 238, 238, 254, 261, 261, 262, 262, 263, 275, 277, 285, 285, 289, 289, 290, 301, 305, 305, 312, 312, 343, 358, 358, 364, 364, 368, 424, 436], "ζ = 1/3*": [32, 35, 55, 81, 97, 105, 118, 127, 157, 161, 170, 177, 192, 210, 213, 221, 231, 241, 246, 250, 255, 258, 266, 268, 269, 274, 275, 281, 284, 287, 290, 295, 299, 303, 308, 313, 318, 349, 353, 358, 361, 366, 368, 422, 435], "ζ = 1/2": [31, 36, 70, 94, 107, 110, 113, 117, 158, 160, 170, 173, 190, 209, 211, 220, 229, 240, 245, 247, 256, 258, 266, 269, 271, 272, 277, 283, 286, 288, 290, 295, 299, 303, 308, 313, 320, 351, 353, 355, 362, 365, 368, 421, 435]}, "(0, 0, ζ)": {"ζ = 0": [0, 0, 0, 29, 29, 123, 123, 139, 160, 172, 172, 197, 197, 202, 218, 234, 234, 238, 238, 254, 261, 261, 262, 262, 263, 275, 277, 285, 285, 289, 289, 290, 301, 305, 305, 312, 312, 343, 358, 358, 364, 364, 368, 424, 436], "ζ = 3/4*": [26, 26, 69, 69, 99, 113, 113, 125, 152, 160, 160, 191, 191, 206, 223, 223, 227, 241, 241, 249, 255, 255, 263, 270, 270, 273, 281, 281, 282, 288, 294, 294, 296, 304, 304, 316, 316, 348, 355, 355, 364, 364, 366, 422, 434], "ζ = 3/2": [30, 30, 99, 99, 117, 125, 125, 136, 136, 138, 141, 172, 172, 207, 211, 211, 234, 240, 240, 252, 258, 259, 259, 268, 268, 277, 280, 282, 283, 283, 297, 297, 301, 306, 306, 321, 321, 354, 354, 355, 362, 363, 363, 422, 428]}}, "density_of_states": {"bin_width_cm-1": 25, "percent_of_modes": [0, 5, 2, 3, 6, 3, 6, 4, 6, 8, 15, 15, 9, 1, 12, 0, 2, 2]}, "mean_frequency_cm-1": 244, "mean_frequency_by_element_cm-1": {"Y": 74, "Mo": 227, "S": 277}, "debye_temperature_of_the_mean_frequency_K": 467, "widest_gap_cm-1": 51, "branch_groups": [{"branches": 37, "range_cm-1": [0, 321], "kinetic_energy_percent": {"S": 48, "Mo": 44}}, {"branches": 6, "range_cm-1": [343, 369], "kinetic_energy_percent": {"S": 77, "Mo": 23}}, {"branches": 2, "range_cm-1": [420, 436], "kinetic_energy_percent": {"S": 86, "Mo": 14}}], "zero_point_energy_meV_per_atom": 45.3, "vibrational_free_energy_meV_per_atom": {"50 K": 45, "100 K": 42, "200 K": 29, "298 K": 7, "600 K": -102, "1000 K": -304}, "vibrational_entropy_J_per_K_mol_atoms": {"50 K": 2.5, "100 K": 7.1, "200 K": 17.6, "298 K": 25.8, "600 K": 42.1, "1000 K": 54.6}, "isochoric_heat_capacity_J_per_K_mol_atoms": {"50 K": 3.8, "100 K": 10.6, "200 K": 19.0, "298 K": 21.9, "600 K": 24.1, "1000 K": 24.6}, "isochoric_specific_heat_at_298_K_J_per_g_K": 0.357, "mean_on_site_force_constant_N_per_m": {"Y": 52, "Mo": 336, "S": 158}, "rms_displacement_along_one_axis_at_298_K_Å": {"Y": 0.236, "Mo": 0.063, "S": 0.079}, "rms_displacement_along_one_axis_at_0_K_Å": {"Y": 0.067, "Mo": 0.032, "S": 0.047}, "rms_displacement_by_axis_at_298_K_Å": {"Y": {"c": 0.068, "perpendicular to c": 0.285}, "Mo": {"c": 0.06, "perpendicular to c": 0.065}, "S": {"c": 0.076, "perpendicular to c": 0.081}}}, "ground_state": {"method": "r²SCAN", "program": "dft", "energy_above_hull_meV_per_atom": 0, "magnetic_order": "none"}, "notes_on_the_results": {"notes": ["The zone's boundary is listed only where a wave doubles the cell. The softest mode there has 99% of its kinetic energy on Y, and moves the atoms mostly perpendicular to c. Y moves furthest.", "The remaining notes are on the crystal's structure and ground state.", "The ground state's Fermi level lies about 0.2 eV below a gap of about 1.1 eV, with 1 hole between them for every 15 atoms."]}, "run_times": {"this_property": ["r²SCAN single point (15 atoms, 128 k-points): 19 s on 4 vCPUs (Intel Xeon).", "r²SCAN single point, 97 runs: from 8 s (15 atoms, 128 k-points) to 4.1 min (30 atoms, 216 k-points) on 16 vCPUs, summing to 95 min.", "phonopy, phonon spectrum and thermal properties from given force constants (15 atoms): 2 s on 4 vCPUs (AMD EPYC).", "phonopy, phonon density of states from given force constants (15 atoms): 2 s on 4 vCPUs (AMD EPYC).", "phonopy, phonon dispersion from given force constants (15 atoms): 2 s on 4 vCPUs (AMD EPYC).", "Together these used 25 vCPU-hours."]}}